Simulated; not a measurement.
{"formula": "Fe6RhIr5", "space_group": "Cmmm", "property": "magnetic ground state among collinear orders", "method": {"name": "r²SCAN", "program": "dft", "known_error": "On metals of V to Ni other than oxides and halides in our tests, it told rightly whether a magnet has a net moment or is an antiferromagnet in 82 of 96, made strong magnets' net moments 14% too large on average, and gave moments to 13 of 22 that have no magnetic order. Its competing phases and elements may have used any of our builds. Put on one zero, their energies agreed within 0.13 meV per atom in nine of ten, but about one magnetic run in fifty ended in another state."}, "notes": ["The moments are spins alone, and a site's is that within a sphere whose radius is about 0.4 of its atom's shortest bond.", "A label such as Fe1 counts that element's sites, in the structure's order.", "The values with spin–orbit coupling rest on a further run, with no atom moved and the spins started along c. All the others leave it out.", "r²SCAN puts the magnetic metals Cr, Fe and Co too low in energy beside many of their compounds, so one that has been made can seem unstable, most of all where that element is among its competing phases.", "Plain r²SCAN's moments in the antiferromagnetic metals that we tested were about right where the measured ones are large, but 1 to 2 μB too high where those are about 2 μB or less. Plain r²SCAN also gives moments, small or large, to many metals that have no magnetic order."], "caution": "Some of these results are doubtful; see the notes after them.", "structure": {"cell": {"a": 4.226, "b": 12.678, "c": 5.976}, "sites": [["Fe", "4k", 0, 0, 0.2495], ["Fe", "8n", 0, 0.3334, 0.2495], ["Rh", "2b", 0.5, 0, 0], ["Ir", "2c", 0.5, 0, 0.5], ["Ir", "4i", 0, 0.1665, 0], ["Ir", "4j", 0, 0.1664, 0.5]], "relaxed_in": "r²SCAN", "starting_structure": "a calculated one from the Alexandria database"}, "values": {"magnetic_order": "antiferromagnetic", "kind_of_order_is_decided_in_this_method": true, "net_moment_μB_per_formula_unit": 0.0, "site_moments_μB": {"Fe1": [3.37, -3.37], "Fe2": [3.36, -3.36]}, "with_spin_orbit": {"sizes_of_spin_moments_μB": {"Fe": 3.35}}, "without_it_on_the_same_k_points": {"sizes_of_spin_moments_μB": {"Fe": 3.36}}, "list_of_orders": [{"order": "the ground state's order (spins opposed in all of the Fe1–Fe1 pairs at 3.00 Å, all of the Fe2–Fe2 pairs at 3.01 Å and all of the Fe1–Fe2 pairs at 3.01 Å)", "energy_meV_per_magnetic_atom": -98}, {"order": "spins opposed in all of the Fe1–Fe1 pairs at 3.00 Å, half of the Fe2–Fe2 pairs at 3.01 Å and none of the Fe1–Fe2 pairs at 3.01 Å", "energy_meV_per_magnetic_atom": -34}, {"order": "spins opposed in none of the Fe1–Fe1 pairs at 3.00 Å, 1/4 of the Fe2–Fe2 pairs at 3.01 Å and half of the Fe1–Fe2 pairs at 3.01 Å", "energy_meV_per_magnetic_atom": -33}, {"order": "parallel spins", "energy_meV_per_magnetic_atom": 0}]}, "ground_state": {"method": "r²SCAN", "program": "dft", "energy_above_hull_meV_per_atom": 1}, "notes_on_the_results": {"notes": ["By their coarse meshes of k-points, the list's energies can be several meV off.", "The crystal's relaxation moved far from the starting structure.", "Spins are opposed in all of the Fe1–Fe1 pairs at 2.99 Å and in all of the Fe1–Fe2 pairs at 2.99 Å. The spins form alternating (101) layers, 1.7 Å apart.", "This is the lowest state found from 41 collinear starts. The list's distances and energies, per Fe, are from rougher runs with fewer k-points, on the structure relaxed from parallel spins. With the two compared states relaxed and with the full k-points, this state lies 103 meV per Fe below parallel spins. The list leaves out further states, from +10.8 up."]}}